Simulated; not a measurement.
{"formula": "Mg2Zr3Au3", "space_group": "P6_3/mcm", "property": "Mössbauer parameters", "of": {"nucleus": "197Au"}, "method": {"name": "r²SCAN", "program": "dft", "known_error": "Those of linear gold(I) were 11 to 38% too small, and those of square-planar gold(III) up to 1.9 mm/s off, most of all where the measured one is near zero."}, "notes": ["Spin–orbit coupling is left out, which can move the gradients at and beside Au. In our tests it moved some heavy elements' by next to nothing, and Bi's in Bi₂Se₃ by over half.", "The line was fitted to shifts from −1.47 to +2.45 mm/s, so one outside that range may be further off."], "values": {"sites": {"Au": {"isomer_shift_mm_per_s": null, "quadrupole_splitting_mm_per_s": 0.95, "Vzz_1e21_V_per_m2": 8.25, "asymmetry": 0.72, "Vzz_axis": "along c"}}}, "structure": {"cell": {"a": 8.189, "c": 5.449}, "sites": [["Mg", "4d", "1/3", "2/3", 0], ["Zr", "6g", 0.2511, 0, 0.25], ["Au", "6g", 0.6031, 0, 0.25]], "relaxed_in": "r²SCAN", "starting_structure": "a guess, made by putting other elements into another crystal's structure, and relaxing or resizing it with learned potentials"}, "ground_state": {"method": "r²SCAN", "program": "dft", "energy_above_hull_meV_per_atom": 6, "magnetic_order": "none"}, "notes_on_the_results": {"notes": ["The parameters are for atoms at rest. Velocities are for the γ ray of 77.3 keV. The splitting has the sign of eQVzz, for the ground level's tabulated quadrupole moment Q of +547 mb (Stone, IAEA, INDC(NDS)-0833, 2021).", "At Au the isomer shift comes out as +5.87 mm/s.", "By Löwdin's projections in the DFT code, Au's d orbitals hold 9.58 electrons, and dxy + dx²−y² − (dxz + dyz)/2 − dz² is 0.00, with z along the axis of Vzz. These counts move charge from anions to cations, so they compare only between sites with like neighbours, and to about 0.03 electron. A positive imbalance makes Vzz more positive, but uneven p orbitals, which aren't counted, often outweigh it.", "The isomer shift is against a source in Pt, from the density at the nucleus by a straight line that is fitted to the measured shifts of 12 sites. It misses those by nearly a fifth of their range, so the shift isn't given as a value."]}, "run_times": {"this_property": ["r²SCAN single point with electric field gradients (16 atoms, 768 k-points): 2.1 min on 4 vCPUs (Intel Xeon).", "r²SCAN single point with electric field gradients on a coarser k-mesh as a check (16 atoms, 324 k-points): 33 s on 4 vCPUs (Intel Xeon).", "r²SCAN single point (16 atoms, 324 k-points): 21 s on 4 vCPUs (AMD EPYC).", "Together these used 12 vCPU-minutes."]}}